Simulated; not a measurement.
{"formula": "ScRuPdAl", "space_group": "P4mm", "property": "Bader charges", "method": {"name": "r²SCAN, with Bader's analysis of the density", "program": "our DFT code", "known_error": "In our tests on over 100 crystals, our DFT code's and VASP's mean charges of an element differed by 0.01 e in the median, and by about 0.3 e at most, in perchlorates, where our DFT code's match a calculation with all the electrons."}, "notes": ["A Bader charge is not an oxidation state: in a salt it's usually smaller, and in an alloy it also counts how the atoms share the space.", "Our own script averages the atoms' charges, and gives any maximum of the density on a bond between two like atoms of a non-metal or metalloid to those atoms.", "Electrons between the atoms, as in an electride, count as an atom's unless the density has a maximum there."], "values": {"mean_charges_e": {"Sc": 1.55, "Ru": -1.9, "Pd": -1.4, "Al": 1.75}, "mean_basin_volumes_Å3": {"Sc": 9.9, "Ru": 22.6, "Pd": 21.9, "Al": 6.8}}, "structure": {"cell": {"a": 3.155, "c": 6.165}, "sites": [["Sc", "1a", 0, 0, 0], ["Ru", "1b", 0.5, 0.5, 0.2549], ["Pd", "1b", 0.5, 0.5, 0.7191], ["Al", "1a", 0, 0, 0.4714]], "relaxed_in": "r²SCAN", "starting_structure": "a calculated one from the Open Quantum Materials Database"}, "ground_state": {"method": "r²SCAN", "program": "our DFT code", "energy_above_hull_meV_per_atom": 45, "magnetic_order": "none"}, "notes_on_the_results": {"notes": ["The remaining notes are on the crystal's structure and ground state.", "The crystal lies 45 meV per atom above another structure of this formula, one from our own calculations in space group P4/nmm."]}, "run_times": {"this_property": ["Our DFT code, r²SCAN single point with Bader charges (4 atoms, 3,388 k-points): 52 s on 4 vCPUs (Intel Xeon)."]}}